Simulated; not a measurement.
{"formula": "SrPd4SbAs2", "space_group": "P4/mmm", "property": "relaxed structure and formation energy", "method": {"name": "r²SCAN", "program": "dft", "known_error": "On compounds other than oxides and halides in our tests, it missed measured formation enthalpies by 0.06 eV per atom and volumes by 1.6% on average. Its competing phases and elements may have used any of our builds. Put on one zero, their energies agreed within 0.13 meV per atom in nine of ten, but about one magnetic run in fifty ended in another state."}, "notes": ["A learned potential took the relaxation's first steps, and DFT finished it. No distortion of lower symmetry was looked for, except any that an order of spins or orbitals brings, so the crystal may be unstable against one.", "The values with spin–orbit coupling rest on a further run, with no atom moved. All the others leave it out.", "The hull is built from a list of measured and predicted phases of these elements, in the same method. Most of those were relaxed by a learned potential and then loosely by DFT, which in a few left the potential's cell as it was.", "In our tests the cohesive energies of 22 transition metals missed by 0.4 eV per atom on average, and a compound carries its elements' errors in proportion.", "The states at the Fermi level are averaged over about 0.1 eV.", "Our list of phases has no other structure of this formula, so none was compared."], "values": {"formation_energy_eV_per_atom": -0.665, "energy_above_hull_meV_per_atom": 30, "cohesive_energy_eV_per_atom": 3.98, "band_gap_eV": 0.0, "states_at_fermi_level_per_eV_per_atom": 0.41, "unenhanced_sommerfeld_coefficient_mJ_per_K2_per_mol_of_atoms": 0.98, "density_g_per_cm3": 8.26, "volume_Å3_per_atom": 19.72, "magnetic_order": "none", "formation_energy_with_spin_orbit_eV_per_atom": -0.66, "band_gap_with_spin_orbit_eV": 0.0, "states_at_fermi_level_with_spin_orbit_per_eV_per_atom": 0.42, "dimensions_of_bonding": 3, "is_polar": false, "nearest_neighbours_Å": {"As–As": 2.53, "Pd–As": 2.54, "Pd–Sb": 2.68, "Sr–Pd": 3.35}, "neighbours": {"Sr": "8 Pd at 3.35 Å and 8 As at 3.37 Å", "Pd": "2 As at 2.54 Å, 2 Sb at 2.68 Å, 5 Pd (1 at 3.06 and 4 at 3.12 Å) and 2 Sr at 3.35 Å", "Sb": "8 Pd at 2.68 Å [cube]", "As": "1 As at 2.53 Å, 4 Pd at 2.54 Å and 4 Sr at 3.37 Å"}, "lowest_mixture_of_other_formulas": [{"formula": "SrPd3As2", "space_group": "C2/m", "share_of_atoms": 0.75, "formation_energy_eV_per_atom": -0.784, "structure_is_from": "Alexandria"}, {"formula": "PdSb", "space_group": "P6_3/mmc", "share_of_atoms": 0.25, "formation_energy_eV_per_atom": -0.429, "structure_is_from": "the Materials Project"}], "energy_above_that_mixture_meV_per_atom": 30}, "structure": {"cell": {"a": 4.41, "c": 8.111}, "sites": [["Sr", "1a", 0, 0, 0], ["Pd", "4i", 0, 0.5, 0.3113], ["Sb", "1b", 0, 0, 0.5], ["As", "2h", 0.5, 0.5, 0.1562]], "relaxed_in": "r²SCAN", "before_relaxation": {"source": "a calculated one from the Alexandria database", "space_group": "P4/mmm", "cell": {"a": 4.448, "c": 8.166}, "sites": [["Sr", "1a", 0, 0, 0], ["Pd", "4i", 0, 0.5, 0.3107], ["Sb", "1b", 0, 0, 0.5], ["As", "2h", 0.5, 0.5, 0.157]]}}, "notes_on_the_results": {"notes": ["Through its 8 As, Sr shares faces with 4 Sr, and edges with 4 Sr. That count leaves out Pd and Sb.", "The formation energy is relative to fcc Sr (ferromagnetic in r²SCAN, unlike the real metal; the moments lower that metal by about 8 meV per Sr atom), fcc Pd (ferromagnetic in r²SCAN, unlike the real metal; the moments lower that metal by about 10 meV per Pd atom), rhombohedral Sb and black As (not its usual form).", "No lower state came from starting with parallel spins."]}, "run_times": {"relaxation_and_ground_state": ["The learned potential PET-MAD, first guess at the structure, which DFT may not use (8 atoms): 13 s on 4 vCPUs (AMD EPYC).", "r²SCAN single point, 5 runs (8 atoms): from 7 s (192 k-points, light settings) to 15 s (576 k-points) on 4 vCPUs (AMD EPYC), summing to 55 s.", "r²SCAN relaxation (8 atoms, 216 k-points, 6 steps): 17 s on 4 vCPUs (AMD EPYC).", "r²SCAN single point with band energies (8 atoms, 294 k-points, bands at 148 k-points): 19 s on 4 vCPUs (AMD EPYC).", "r²SCAN single point with density of states (8 atoms, 128 k-points, 1,024-point k-mesh for the density of states): 16 s on 4 vCPUs (AMD EPYC).", "r²SCAN+SOC single point with density of states (8 atoms, 128 k-points, 1,024-point k-mesh for the density of states): 18 s on 16 vCPUs (AMD EPYC).", "Together these used 13 vCPU-minutes."]}}